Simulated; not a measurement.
{"formula": "RbKFeBr4", "space_group": "P-1", "property": "band gap", "method": {"name": "HSE06, without phonons or spin–orbit coupling", "program": "dft", "known_error": "In our tests on 44 magnetic insulators of 3d metals, HSE06 missed the measured gap, mostly an edge of absorption, by 0.7 eV on average, and was usually too wide."}, "notes": ["Whether the gap is direct is judged in the zone of the magnetic cell, which is twice as large as the crystal's primitive cell and folds its bands.", "Excitations within a partly filled d shell can absorb light far below this gap.", "The remaining notes are on the crystal's structure and ground state.", "r²SCAN+U+rVV10 can choose the wrong magnetic order, or give one to a crystal that really has none.", "With a U, an order of the d orbitals can distort a crystal far more than it really does."], "structure": {"cell": {"a": 7.242, "b": 7.413, "c": 9.331, "alpha": 89.51, "beta": 71.02, "gamma": 88.42}, "sites": [["Rb", "2i", 0.233, 0.2425, 0.0686], ["K", "2i", 0.2821, 0.2721, 0.5512], ["Fe", "2i", 0.2784, 0.7511, 0.3046], ["Br", "2i", 0.0896, 0.7554, 0.1302], ["Br", "2i", 0.0953, 0.7398, 0.5755], ["Br", "2i", 0.4882, 0.5073, 0.7634], ["Br", "2i", 0.4959, 0.9966, 0.7402]], "relaxed_in": "r²SCAN+U+rVV10 (U = 2.5 eV on Fe)", "starting_structure": "a calculated one from the Alexandria database"}, "values": {"band_gap_eV": 3.61, "gap_type": "direct", "least_direct_gap_eV": 3.61, "sizes_of_the_largest_moments_within_atomic_spheres_μB": {"Fe": 3.53}}, "ground_state": {"method": "r²SCAN+U+rVV10", "program": "dft", "energy_above_hull_meV_per_atom": 21, "band_gap_eV": 2.93, "magnetic_order": "antiferromagnetic"}, "notes_on_the_results": {"notes": ["The remaining notes are on the crystal's structure and ground state.", "The crystal's relaxation began in space group P2_1/m with 14 atoms in the primitive cell, and didn't keep that symmetry."]}, "run_times": {"this_property": ["HSE06 single point with band energies (28 atoms, 8 k-points, bands at 5 k-points, spin-polarised): 68 s on 32 vCPUs (Intel Xeon)."]}}